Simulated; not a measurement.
{"property": "core-level binding energies and their shifts (XPS)", "surface": "bare C54-TiSi₂(001)", "species": "HBr (hydrogen bromide), after a reaction on the surface. It is split into Br (bonded to the surface's Ti) and H (bonded to the surface's Si and Ti). Within the adsorbate 1 Br–H bond opened.", "structure_from": "r²SCAN+rVV10 in our DFT code relaxed it, after a search with a learned potential. That search was for the whole adsorbate and met this product on the way, so other products may lie lower, and the barrier to it wasn't calculated. In that functional it lies at -2.46 eV from the clean slab and the free adsorbate.", "series": ["Core levels of the products of the adsorption of the hydrides of Ge, As, Se and Br on bare C54-TiSi₂(001), changing the element", "Core levels of the products of the adsorption of the hydrogen halides on bare C54-TiSi₂(001), changing the halogen", "Core levels of the products of the adsorption of HBr on bare silicides and aluminides, changing the compound"], "slab": "The slab was cut from the bulk crystal, with 4 atomic layers. The lowest 2 are held at the bulk's places. Here its cell has 32 Ti, 64 Si, Br and H in all, on 1.57 nm², which makes 0.64 of the added species per nm². This four-layer slab takes a slight (2×1) distortion, which is calculated and not a measured one. The clean face is metastable, as a rearranged form of a slab of 96 atoms lies about 1.1 eV lower in r²SCAN+rVV10.", "definition": "A binding energy is the energy that takes one electron out of that atom's core shell, with the other electrons relaxed and the nuclei held, as in the main line of an X-ray photoelectron spectrum (XPS). It counts from the Fermi level. For a shift from a gas, the clean face's work function is added. A shift is this line less the other, so that a positive one is a higher binding energy. Its initial-state part is the change in the depth of the shell's Kohn–Sham level without a hole, and its final-state part is the rest, which is negative where the hole is better screened. Satellites, multiplets and vibrations are left out.", "method": "Plane-wave PAW DFT in VASP 6.6.1, in r²SCAN, RPBE and PBEsol, all on that one structure, with a cutoff of 450 eV, real-space projectors, Gaussian smearing of 0.15 eV, a Γ-centred 3×3 mesh, and the Coulomb kernel cut off across the vacuum. The PAW files are Ti_sv, Si_GW, Br_GW and H. Each energy is the difference of two self-consistent total energies, with and without the hole (ΔSCF). The hole is spherical and has no spin, and the rest of the core is frozen. The runs have no spin. The electron goes to the Fermi level. Our own classical correction, for a charge and its mirror image with the calculated dipole, takes out the repulsion of the hole's periodic images. Charges are Bader's, from critic2, and count the hole's own. They're only a rough guide to a shift, since a hole makes its atom's basin swell, and the border between two atoms of one element moves easily. So a species' gain of Bader electrons overstates what the hole draws from the slab, most of all where its atom is bonded to the surface. A bond here is a distance within about 0.4 Å of the sum of two covalent radii.", "scale": "The calculation gives only differences, so each functional is made to match one measured line of each element, which no shift depends on: Br 3d5/2 at 77.36 eV in HBr gas (as given by Beach, 1985); Ti 2p3/2 at 453.8 eV from the Fermi level in titanium (as given by the X-Ray Data Booklet); Si 2p3/2 at 107.1 eV in SiH4 gas (our estimate from the 107.3 eV that Ozaki et al., 2016 give for Si 2p, which we take for the doublet's centre).", "known_errors": "Our lab check was on faces of metals, clean and with atoms or small molecules. r²SCAN missed 19 measured shifts of the substrate's own top atoms by 0.07 eV on average, or 20% of their mean size (RPBE by 0.06 eV and PBEsol by 0.06 eV), and by 0.1 at most, and had the right sign in 15 of the 15 of 0.2 eV or more. It missed 34 binding energies by 0.20 eV on average, or 0.05% (RPBE by 0.26 eV and PBEsol by 0.27 eV), and by 0.7 at most. In a change of those from one species or surface to another it missed by 0.29 eV, or 23% of the changes' mean size. That met our own marks. It had no case like this one, with such a species on this sort of substrate, so these values' errors may be larger. The scale of Ti is set in a metallic crystal, and carries over to other materials less well. On such scales r²SCAN's binding energies of gases were off from measurements by -0.1 to +0.1 eV for Sn, -1.2 to -0.3 eV for Ti, -1.1 to -0.3 eV for Cr, +0.3 to +0.4 eV for Fe and +0.2 to +0.9 eV for Co (at most 0.3%), and no other element was tested. A distance between such a line and another element's has that error too, and shifts between like compounds should be surer. On the molecules by which we chose the PAW files, r²SCAN's shifts differed on average from those of all-electron PySCF, whose whole core relaxes, by 0.08 eV for Br (3%; 4 molecules; 0.01 eV in the final-state part alone), 0.09 eV for Ti (3%; 3 molecules; 0.10 eV in the final-state part alone) and 0.18 eV for Si (7%; 6 molecules; 0.11 eV in the final-state part alone). In tests on Al, Cu or Ru, a line moved by 0.02 eV on average and 0.07 at most with the holes twice as far apart, at the same coverage (6 holes, in PBEsol); by 0.01 eV on average and 0.02 at most with a finer k-mesh (6 holes, in PBEsol); by 0.04 eV on average and 0.14 at most with a cutoff of 600 eV and exact projectors (6 holes, in r²SCAN). At the top of a tall species the holes' distance moved one by 0.11 eV. No thicker slab of a metal was tested. No shift of a surface species from a free molecule was checked against measurements, and such a one also has the error of the face's vacuum level. The lines are for this coverage, and include the field of the species in the other cells. In three PBEsol tests outside metals, a quarter of the coverage moved a line by 0.14 to 0.37 eV, or 14 to 27% of the species' change to the vacuum level. A line also depends on its structure: bonds 0.02 Å shorter moved one molecule's Hf 4f by 0.22 eV.", "substrate": {"about": "Its own lines are of a hole in a supercell of 108 atoms of the bulk crystal, at the slab's calculated lattice. The scales' crystals have lattices of their own, so even a pure metal's line can differ a little from the one that sets its scale.", "binding_energy_eV": {"Ti 2p3/2": {"r²SCAN": 453.35, "RPBE": 453.39, "PBEsol": 453.36}, "Si 2p3/2": {"r²SCAN": 98.97, "RPBE": 99.08, "PBEsol": 99.16}}, "clean_face's_work_function_eV": {"r²SCAN": 3.76, "RPBE": 3.66, "PBEsol": 3.84}, "work_function_with_the_species_in_r²SCAN_eV": 4.16}, "lines": [{"line": "Br 3d5/2", "atom": "Br1", "which_is": "Br, bonded to Ti of the surface", "atoms_like_it_with_itself": 1, "bond_lengths_ang": {"surface Ti": [2.43]}, "height_over_the_clean_face's_outermost_heavy_atom_ang": 2.5, "binding_energy_eV": {"r²SCAN": 68.5, "RPBE": 68.56, "PBEsol": 68.56}, "shifts": [{"from": "free HBr's Br bonded to H", "eV": {"r²SCAN": -5.1, "RPBE": -5.14, "PBEsol": -4.95}, "initial-state_part_in_r²SCAN_eV": -1.52, "final-state_part_in_r²SCAN_eV": -3.58}], "in_r²SCAN": {"bader_charge_without_and_with_the_hole_e": [-0.61, 0.0], "species'_gain_of_bader_electrons_with_the_hole": 0.39, "correction_for_the_hole's_images_already_included_eV": -0.03}}, {"line": "Ti 2p3/2", "atom": "Ti2", "which_is": "surface Ti bonded to 8 Si, and to Br of the species", "atoms_like_it_with_itself": 1, "bond_lengths_ang": {"Si": "2.62 to 2.99", "species Br": [2.43]}, "height_over_the_clean_face's_outermost_heavy_atom_ang": 0.1, "binding_energy_eV": {"r²SCAN": 454.23, "RPBE": 454.19, "PBEsol": 454.16}, "shifts": [{"from": "the substrate's own line", "eV": {"r²SCAN": 0.87, "RPBE": 0.8, "PBEsol": 0.8}, "initial-state_part_in_r²SCAN_eV": 1.17, "final-state_part_in_r²SCAN_eV": -0.3}], "in_r²SCAN": {"bader_charge_without_and_with_the_hole_e": [1.35, 0.94], "correction_for_the_hole's_images_already_included_eV": 0.0}}, {"line": "Si 2p3/2", "atom": "Si3", "which_is": "surface Si bonded to H, Si and 4 Ti", "atoms_like_it_with_itself": 1, "bond_lengths_ang": {"H": [1.66], "Si": [2.53], "Ti": [2.61, 2.62, 2.62, 2.99]}, "height_over_the_clean_face's_outermost_heavy_atom_ang": 0.0, "binding_energy_eV": {"r²SCAN": 99.5, "RPBE": 99.56, "PBEsol": 99.64}, "shifts": [{"from": "the substrate's own line", "eV": {"r²SCAN": 0.52, "RPBE": 0.48, "PBEsol": 0.49}, "initial-state_part_in_r²SCAN_eV": 0.62, "final-state_part_in_r²SCAN_eV": -0.1}], "in_r²SCAN": {"bader_charge_without_and_with_the_hole_e": [0.0, -0.67], "correction_for_the_hole's_images_already_included_eV": 0.0}}, {"line": "Ti 2p3/2", "atom": "Ti4", "which_is": "surface Ti bonded to H and 8 Si", "atoms_like_it_with_itself": 1, "bond_lengths_ang": {"H": [1.97], "Si": "2.56 to 2.87"}, "height_over_the_clean_face's_outermost_heavy_atom_ang": 0.0, "binding_energy_eV": {"r²SCAN": 453.86, "RPBE": 453.87, "PBEsol": 453.83}, "shifts": [{"from": "the substrate's own line", "eV": {"r²SCAN": 0.51, "RPBE": 0.47, "PBEsol": 0.47}, "initial-state_part_in_r²SCAN_eV": 0.81, "final-state_part_in_r²SCAN_eV": -0.3}], "in_r²SCAN": {"bader_charge_without_and_with_the_hole_e": [1.25, 0.85], "correction_for_the_hole's_images_already_included_eV": 0.0}}], "agreement_of_the_functionals": {"shifts_whose_sign_they_agree_on": 4, "shifts_whose_sign_they_disagree_on": 0, "their_mean_span": "0.09 eV, or 5% of the shifts' mean size"}, "clean_face's_top_atoms'_binding_energies_in_r²SCAN_eV": ["Si bonded to 2 Si and 4 Ti, 0.1 Å deep: 99.04", "Ti bonded to 8 Si, 0.1 Å deep: 453.74", "Ti bonded to 10 Si, 2.2 Å deep: 453.35", "Ti bonded to 10 Si, 2.1 Å deep: 453.68", "Si bonded to 2 Si and 5 Ti, 2.2 Å deep: 99.11"], "structure": {"about": "In Å, with z along the outward normal. The atoms with lines are numbered, and the rest of the species and the slab's nearest atoms follow.", "cell_ang": [[12.547, 0.0, 0.0], [-1.763, 12.492, 0.0], [0.0, 0.0, 19.0]], "atoms": ["Br1 0.00 0.00 0.00", "Ti2 0.13 0.01 -2.42", "Si3 -1.73 -2.34 -2.51", "Ti4 -4.25 -1.64 -2.53", "H -2.71 -1.79 -1.31", "Si -1.22 -3.46 -4.73", "Si -3.83 -2.99 -4.67", "Si -4.77 -0.36 -4.72", "Si -5.17 0.78 -2.61", "Ti -2.09 -0.84 -4.63", "Si -0.34 1.28 -4.66", "Ti -0.71 -4.75 -2.60", "Si 0.91 -2.49 -2.59", "Si -3.37 -4.38 -2.53", "Si 0.60 -1.32 -4.69", "Si -6.15 -3.59 -2.51", "Si 1.84 2.15 -2.63", "Si -6.98 -1.22 -2.52", "Si -0.78 2.68 -2.54", "Si -2.61 0.67 -2.65", "Si 2.96 -0.69 -2.62", "Ti 2.40 0.72 -4.67", "Ti -6.57 -2.42 -4.74"]}, "run_times": ["the ground state of a slab in VASP, in PBEsol and then RPBE and then r²SCAN (98 atoms): 2,183 s on 16 vCPUs (AMD EPYC).", "a core hole of a slab in VASP, in PBEsol and then RPBE and then r²SCAN, 4 runs (98 atoms): 2,484 to 2,921 s each on 16 vCPUs (AMD EPYC, Intel Xeon)."]}